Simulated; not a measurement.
{"formula": "MgCo4P12O36", "space_group": "P1", "property": "magnetic ground state among collinear orders", "method": {"name": "r²SCAN+U (U = 2.3 eV on Co)", "program": "dft", "known_error": "On oxides and halides with a U in our tests, it told rightly whether a magnet has a net moment or is an antiferromagnet in 158 of 184, missed measured ordered moments by 0.3 μB on average, and gave an order to 10 of 11 that really have none. Its competing phases and elements may have used any of our builds. Put on one zero, their energies agreed within 0.13 meV per atom in nine of ten, but about one magnetic run in fifty ended in another state."}, "notes": ["The moments are spins alone, and a site's is that within a sphere whose radius is about 0.4 of its atom's shortest bond.", "A label such as Co1 counts that element's sites, in the structure's order."], "caution": "Some of these results are doubtful; see the notes after them.", "structure": {"cell": {"a": 8.391, "b": 8.488, "c": 8.612, "alpha": 91.27, "beta": 90.38, "gamma": 90.24}, "sites": [["Mg", "1a", 0.0011, -0.0003, -0.0001], ["Co", "1a", 0.0228, 0.282, 0.7609], ["Co", "1a", 0.293, 0.7637, 0.9607], ["Co", "1a", 0.5223, 0.4915, 0.4658], ["Co", "1a", 0.7712, 0.9868, 0.2733], ["P", "1a", 0.1209, 0.8081, 0.2953], ["P", "1a", 0.184, 0.3157, 0.4297], ["P", "1a", 0.3352, 0.1471, 0.9246], ["P", "1a", 0.3536, 0.8283, 0.5591], ["P", "1a", 0.4478, 0.4394, 0.0644], ["P", "1a", 0.4648, 0.1205, 0.421], ["P", "1a", 0.6212, 0.949, 0.9188], ["P", "1a", 0.6844, 0.4563, 0.8052], ["P", "1a", 0.8295, 0.6178, 0.2932], ["P", "1a", 0.856, 0.9353, 0.6642], ["P", "1a", 0.9454, 0.3163, 0.1763], ["P", "1a", 0.9661, 0.6546, 0.8093], ["O", "1a", 0.0044, 0.67, 0.3499], ["O", "1a", 0.0204, 0.9404, 0.2324], ["O", "1a", 0.0352, 0.7609, 0.9361], ["O", "1a", 0.0608, 0.5162, 0.7605], ["O", "1a", 0.0566, 0.2626, 0.5354], ["O", "1a", 0.1058, 0.3601, 0.2682], ["O", "1a", 0.1935, 0.8585, 0.4592], ["O", "1a", 0.2446, 0.0093, 0.9884], ["O", "1a", 0.2475, 0.7491, 0.1908], ["O", "1a", 0.2566, 0.2295, 0.7942], ["O", "1a", 0.2885, 0.1688, 0.3723], ["O", "1a", 0.2908, 0.4479, 0.4819], ["O", "1a", 0.3037, 0.7992, 0.7208], ["O", "1a", 0.336, 0.5383, 0.9747], ["O", "1a", 0.3741, 0.2643, 0.0652], ["O", "1a", 0.432, 1.0015, 0.558], ["O", "1a", 0.4626, 0.7181, 0.4743], ["O", "1a", 0.4951, 0.4766, 0.2269], ["O", "1a", 0.5092, 0.0938, 0.8752], ["O", "1a", 0.5233, 0.8163, 0.9721], ["O", "1a", 0.5381, 0.0356, 0.2867], ["O", "1a", 0.5491, 0.2627, 0.4882], ["O", "1a", 0.5605, 0.5117, 0.6949], ["O", "1a", 0.6068, 0.4114, 0.9657], ["O", "1a", 0.6913, 0.9089, 0.7516], ["O", "1a", 0.7486, 0.7525, 0.2207], ["O", "1a", 0.7503, 0.5391, 0.427], ["O", "1a", 0.7573, 0.0029, 0.0213], ["O", "1a", 0.7924, 0.6046, 0.8619], ["O", "1a", 0.7912, 0.3241, 0.7575], ["O", "1a", 0.8219, 0.9754, 0.5028], ["O", "1a", 0.8372, 0.2148, 0.2654], ["O", "1a", 0.8717, 0.4882, 0.1598], ["O", "1a", 0.9296, 0.762, 0.6638], ["O", "1a", 0.9617, 0.0397, 0.7657], ["O", "1a", 0.9953, 0.2524, 0.0191]], "relaxed_in": "r²SCAN+U (U = 2.3 eV on Co)", "starting_structure": "a calculated one from the Materials Project"}, "values": {"magnetic_order": "ferromagnetic", "kind_of_order_is_decided_in_this_method": false, "net_moment_μB_per_formula_unit": 14.0, "magnetisation_T": 0.27, "site_moments_μB": {"Co1": 2.85, "Co2": 2.81, "Co3": 3.14, "Co4": 2.75, "O3": 0.03, "O4": 0.04, "O5": 0.07, "O9": 0.04, "O10": 0.05, "O12": 0.08, "O13": 0.04, "O14": 0.06, "O17": 0.08, "O18": 0.05, "O20": 0.04, "O21": 0.04, "O22": 0.1, "O23": 0.07, "O26": 0.04, "O27": 0.09, "O30": 0.06, "O32": 0.04, "O35": 0.03}, "spin_polarisation_at_fermi_level_percent": -100, "whole_band_gap_of_the_insulating_spin_eV": 6.14, "list_of_orders": [{"order": "parallel spins", "energy_meV_per_magnetic_atom": 0}, {"order": "spins opposed in none of the Co1–Co2 pairs at 4.94 Å, all of the Co3–Co4 pairs at 5.01 Å, all at 5.03 Å, none of the Co2–Co4 pairs at 5.15 Å and none of the Co2–Co3 pairs at 5.19 Å", "energy_meV_per_magnetic_atom": 0.1}, {"order": "spins opposed in none of the Co1–Co2 pairs at 4.94 Å, all of the Co3–Co4 pairs at 5.01 Å, all at 5.03 Å, none of the Co2–Co4 pairs at 5.15 Å and all of the Co2–Co3 pairs at 5.19 Å", "energy_meV_per_magnetic_atom": 0.1}, {"order": "spins opposed in all of the Co1–Co2 pairs at 4.94 Å, all of the Co3–Co4 pairs at 5.01 Å, none at 5.03 Å, none of the Co2–Co4 pairs at 5.15 Å and all of the Co2–Co3 pairs at 5.19 Å", "energy_meV_per_magnetic_atom": 1.2}]}, "ground_state": {"method": "r²SCAN+U", "program": "dft", "energy_above_hull_meV_per_atom": 23}, "notes_on_the_results": {"notes": ["By their coarse meshes of k-points, the list's energies can be several meV off.", "The polarisation is averaged over about 0.1 eV, and is negative since it favours the minority spin.", "The magnetic order is undecided, since the lowest states are too close to rank with confidence. One of them has opposed spins and no net moment, and the values are for another.", "This is the lowest state found from 34 collinear starts. The list's distances and energies, per Co, are from rougher runs with fewer k-points, on the structure relaxed from parallel spins. With the full k-points, and relaxed only where that promised a gain, the best other state lies 0.1 meV per Co higher. The list leaves out further states, from +0.2 up.", "The electrons with a U may settle in several states, and this is the lowest that a search found in this cell.", "The ground state's Fermi level lies less than 0.1 eV above a gap of about 0.5 eV, with 2 electrons between them for every 53 atoms, and less than 0.1 eV below a gap of about 0.6 eV, with 1 hole between them for every 53 atoms. It is a half-metal, with its gap in the majority spin.", "The crystal comes out as a metal with its U, which suits insulators: a U favours moments, and an order of charges or orbitals that would open a gap can be missed."]}}